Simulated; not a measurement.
{"formula": "K2Ti6O13", "space_group": "C2/m", "property": "an insulator's optical gap, which is its quasiparticle gap less the exciton's binding", "method": {"name": "G₀W₀ with the Bethe–Salpeter equation, starting from the crystal as relaxed in r²SCAN", "program": "dft", "as_run": ["Optical gap by G₀W₀ and the Bethe–Salpeter equation, in the DFT code, from r²SCAN's states on its structure from r²SCAN. Spin–orbit coupling, phonons and the ions' screening are left out."], "by_quantity": ["optical gap: G₀W₀ and the Bethe–Salpeter equation, for the lowest exciton, which may be dark or indirect; estimated for the indirect exciton, with the direct one at 3.77 eV"], "in_general": "The lowest singlet exciton's binding energy is taken off G₀W₀'s gap from r²SCAN. Spin–orbit coupling, phonons and the ions' screening are left out. The result missed 45 measured optical gaps above 3 eV by 0.4 eV on average, against HSE06's 0.8. It averaged 0.3 eV too low above 5 eV. Those tests extrapolated the basis, where this calculation takes the DFT code's correction for it, and their errors needn't hold where compact d or f levels form a band edge. The DFT code calculates the quasiparticle levels and solves the equation. Our own scripts extrapolate both in k-points, apply the DFT code's correction for the incomplete basis, subtract the binding from the gap, and use the Wannier–Mott formula for an exciton that is too wide.", "caveats": ["No parameter was fitted to measurement, but r²SCAN is G₀W₀'s usual start here because it came nearest to measured gaps in tests, which may have included this crystal."]}, "notes": ["Optical gap by G₀W₀ and the Bethe–Salpeter equation, in the DFT code, from r²SCAN's states on its structure from r²SCAN. Spin–orbit coupling, phonons and the ions' screening are left out."], "caution": "Some of these results are doubtful; see the notes after them.", "values": {"optical_gap_by_G₀W₀_and_the_Bethe–Salpeter_equation_in_eV": "3.71 (estimated for the indirect exciton, with the direct one at 3.77 eV)", "energy_of_the_lowest_direct_exciton_by_G₀W₀_and_the_Bethe–Salpeter_equation_in_eV": 3.77, "excess_of_the_least_direct_gap_over_the_band_gap_by_G₀W₀_before_the_exciton_in_eV": 0.06, "binding_energy_of_the_exciton_that_the_optical_gap_counts_in_eV": 0.85, "band_gap_by_G₀W₀_before_the_exciton_in_eV": 4.56, "is_found_to_have_a_dark_or_weak_lowest_exciton_with_no_bright_line_within_0.4_eV_(counted_as_no_if_its_brightness_isn't_calculated)": false}, "structure": {"cell": {"a": 15.625, "b": 3.787, "c": 9.138, "beta": 99.81}, "sites": [["K", "4i", 0.4545, 0, 0.2448], ["Ti", "4i", 0.1146, 0, 0.0965], ["Ti", "4i", 0.1709, 0, 0.4376], ["Ti", "4i", 0.2319, 0, 0.7761], ["O", "2a", 0, 0, 0], ["O", "4i", 0.0779, 0, 0.2908], ["O", "4i", 0.1346, 0, 0.6159], ["O", "4i", 0.1669, 0, 0.9157], ["O", "4i", 0.2392, 0, 0.2406], ["O", "4i", 0.2965, 0, 0.5716], ["O", "4i", 0.3581, 0, 0.887]], "relaxed_in": "r²SCAN", "starting_structure": "a measured one from the Crystallography Open Database"}, "notes_on_the_results": {"notes": ["Band gap by G₀W₀: 4.56 eV, indirect, from the zone-boundary point k = (0.5, 0.5, −0.5) to Γ. The least direct gap is 4.62 eV, at a point near k = (1, 0.33, 0). Other k-points, in another valley or along a flat band, lie so near an edge in energy that whether the gap is direct is too close to tell. Taken at face value, the valence band is about as high at the zone-boundary point k = (0.5, 0.5, 0) as at the zone-boundary point k = (0.5, 0.5, −0.5), and the conduction band is 0.01 eV higher at the zone-boundary point k = (0, 0, 0.5) than at Γ. Here k is in the reciprocal axes of the conventional cell.", "On r²SCAN's bands, all moved by one shift, the equation binds the lowest singlet exciton by 0.88 eV below the least direct gap, with an electronic permittivity of 4.48 in the random-phase approximation, after numerical corrections to the 0.85 and 0.85 eV that meshes of 36 and 60 k-points give. On G₀W₀'s own levels, by a run on a coarse mesh, that becomes 0.85 eV.", "The lowest singlet (2 states alike) is weak, with an oscillator strength of about 0.09 per nm³, under the 0.1 that counts as bright. It sets the optical gap all the same, since it can still absorb a little, by itself or with a phonon. The first bright line lies about 70 meV above it.", "Optical gap: 3.71 eV, with a numerical error of about 0.25 eV. That error's share from the basis isn't measured for this crystal, but is taken as 40% of G₀W₀'s correction for it, and at least 0.25 eV. The optical gap is an estimate of the indirect exciton's energy. Only the direct exciton is calculated, which lies at 3.77 eV, and the indirect one is taken to be bound as strongly. A compact exciton gains less from an indirect gap, so the real edge may lie somewhat higher. Light makes an indirect exciton only with a phonon, so absorption begins weakly.", "The compact d levels of Ti converge very slowly with the basis in GW, so where they form a band edge, the gap rests on the DFT code's correction for that basis, and may be off by a few tenths of an eV. But its accuracy isn't established for Ti, where the error may be larger."], "on_the_method": {"caveats": ["The optical gap is an estimate of the indirect exciton's energy.", "The compact d levels of Ti converge very slowly with the basis in GW, so where they form a band edge, the gap rests on the DFT code's correction for that basis, and may be off by a few tenths of an eV. But its accuracy isn't established for Ti, where the error may be larger."], "uncertainty_of_the_calculation": {"optical gap": "0.25 eV"}}}, "run_times": {"this_calculation": ["G₀W₀@r²SCAN quasiparticle energies with their ground state (21 atoms, 10 k-points, 689 bands, 100 eV screening cutoff): 98 s on 4 vCPUs (Intel Xeon).", "G₀W₀@r²SCAN quasiparticle energies with their ground state (21 atoms, 24 k-points, 689 bands, 100 eV screening cutoff): 75 s on 16 vCPUs (AMD EPYC).", "G₀W₀@r²SCAN quasiparticle energies without the basis correction, with their ground state (21 atoms, 24 k-points, 689 bands, 100 eV screening cutoff): 85 s on 16 vCPUs (Intel Xeon).", "G₀W₀@r²SCAN quasiparticle energies with the basis correction, with their ground state (21 atoms, 24 k-points, 489 bands, 100 eV screening cutoff): 91 s on 16 vCPUs (Intel Xeon).", "r²SCAN single point with band energies (21 atoms, 36 k-points, bands at 10 k-points): 15 s on 4 vCPUs (Intel Xeon).", "r²SCAN single point with band energies, 3 runs (21 atoms, 150 k-points): from 7 s (bands at 1 k-point) to 9 s (bands at 20 k-points) on 16 vCPUs (AMD EPYC), summing to 25 s.", "r²SCAN DFPT permittivity and Born charges with their ground state (21 atoms, 60 k-points): 3.3 min on 16 vCPUs (AMD EPYC).", "BSE@r²SCAN singlet and triplet excitons with their ground state and RPA screening, 5 runs (21 atoms): from 50 s (24 k-points, 22 valence and 12 conduction bands, 214 empty bands in the screening, 50 eV screening cutoff) to 7.4 min (60 k-points, 22 valence and 12 conduction bands, 214 empty bands in the screening, 50 eV screening cutoff) on 16 vCPUs, summing to 18 min.", "BSE@G₀W₀@r²SCAN singlet exciton with its quasiparticle energies and ground state (21 atoms, 36 k-points, 22 valence and 12 conduction bands, 605 empty bands in the screening, 100 eV screening cutoff): 26 min on 16 vCPUs (Intel Xeon).", "Together these used 14 vCPU-hours."]}}